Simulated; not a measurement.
{"formula": "Sn3Ir2Te3", "space_group": "R-3", "property": "Mössbauer parameters", "of": {"nucleus": "119Sn"}, "method": {"name": "r²SCAN+rVV10", "program": "dft", "known_error": "In our tests its isomer shifts missed 27 measured ones by 0.12 mm/s on average, and its splittings were typically a quarter off, and too large for tin(II)."}, "notes": ["The parameters are for atoms at rest. Velocities are for the γ ray of 23.87 keV. The splitting has the sign of eQVzz, for the excited level's tabulated quadrupole moment Q of −132 mb (Stone, IAEA, INDC(NDS)-0833, 2021). A site's number counts its element's sites in the structure's order.", "The isomer shift is against CaSnO₃ or SnO₂, from the density at the nucleus by a straight line that is fitted to the measured shifts of 27 sites. How well it ranks similar crystals hasn't been tested.", "Spin–orbit coupling is left out, which can move the gradients at and beside Sn, Ir and Te. In our tests it moved some heavy elements' by next to nothing, and Bi's in Bi₂Se₃ by over half.", "The remaining notes are on the crystal's structure and ground state.", "Without spin–orbit coupling, a narrow gap in r²SCAN+rVV10 of a compound of Sb, Te, Hg or Tl can be too wide as well as too narrow."], "structure": {"cell": {"a": 13.238, "c": 16.242}, "sites": [["Sn", "18f", 0.0017, 0.1644, 0.3393], ["Sn", "18f", 0.0555, 0.7854, 0.9449], ["Ir", "6c", 0, 0, 0.2499], ["Ir", "18f", 0.0008, 0.5003, 0.7517], ["Te", "18f", 0.0163, 0.1797, 0.834], ["Te", "18f", 0.053, 0.6016, 0.1016]], "relaxed_in": "r²SCAN+rVV10", "starting_structure": "a calculated one from the Materials Project"}, "values": {"sites": {"Sn1": {"isomer_shift_mm_per_s": 2.13, "quadrupole_splitting_mm_per_s": 3.04, "Vzz_1e21_V_per_m2": -35.3, "asymmetry": 0.5, "Vzz_axis": "at 25° to its shortest bond (to Ir)"}, "Sn2": {"isomer_shift_mm_per_s": 2.13, "quadrupole_splitting_mm_per_s": 3.03, "Vzz_1e21_V_per_m2": -35.2, "asymmetry": 0.49, "Vzz_axis": "at 24° to its shortest bond (to Ir)"}}, "mean_isomer_shift_mm_per_s": 2.13}, "ground_state": {"method": "r²SCAN+rVV10", "program": "dft", "energy_above_hull_meV_per_atom": 0, "magnetic_order": "none"}, "notes_on_the_results": {"notes": ["By Löwdin's projections, Sn1's valence shell holds 1.55 s and 2.42 p electrons, of which the p orbital along the axis of Vzz holds 1.01 electrons, and the two across it 0.71 each on average; Sn2's valence shell holds 1.55 s and 2.43 p electrons, of which the p orbital along the axis of Vzz holds 1.01 electrons, and the two across it 0.71 each on average. These counts move charge from anions to cations, so they compare only between sites with like neighbours, and to about 0.03 electron. In our tests such counts followed large changes of a gradient, but not always those of about 10%. In a few test crystals an s electron was worth about +3.6 mm/s of shift, and a p electron −0.4."]}, "run_times": {"this_property": ["r²SCAN+rVV10 single point with electric field gradients (32 atoms, 54 k-points): 24 s on 16 vCPUs (AMD EPYC).", "r²SCAN+rVV10 single point (32 atoms, 54 k-points): 41 s on 16 vCPUs (AMD EPYC).", "Together these used 17 vCPU-minutes."]}}